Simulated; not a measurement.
{"formula": "KVSbI6", "space_group": "P312", "property": "band gap", "method": {"name": "HSE06, without phonons or spin–orbit coupling, but for the values that name the coupling", "program": "dft", "known_error": "In our tests on 44 magnetic insulators of 3d metals, HSE06 missed the measured gap, mostly an edge of absorption, by 0.7 eV on average, and was usually too wide."}, "notes": ["Whether the gap is direct is judged in the zone of the magnetic cell, which is twice as large as the crystal's primitive cell and folds its bands.", "Excitations within a partly filled d shell can absorb light far below this gap.", "That is with the moments along c, and is only an estimate, since a magnet's band edges may be other states in the two methods.", "The remaining notes are on the crystal's structure and ground state.", "r²SCAN+U+rVV10 can choose the wrong magnetic order, or give one to a crystal that really has none."], "caution": "The crystal's structure or ground state is in some doubt; see the notes after the results.", "structure": {"cell": {"a": 7.578, "c": 7.412}, "sites": [["K", "1a", 0, 0, 0], ["V", "1d", "1/3", "2/3", 0.5], ["Sb", "1f", "2/3", "1/3", 0.5], ["I", "6l", 0.0162, 0.3747, 0.7288]], "relaxed_in": "r²SCAN+U+rVV10 (U = 1 eV on V)", "starting_structure": "a calculated one from the Alexandria database"}, "values": {"band_gap_eV": 2.66, "gap_type": "indirect", "least_direct_gap_eV": 2.77, "band_gap_with_spin_orbit_eV": 2.41, "sizes_of_the_largest_moments_within_atomic_spheres_μB": {"V": 2.69}}, "ground_state": {"method": "r²SCAN+U+rVV10", "program": "dft", "energy_above_hull_meV_per_atom": 43, "band_gap_eV": 2.13, "band_gap_with_spin_orbit_eV": 1.88, "magnetic_order": "antiferromagnetic"}, "notes_on_the_results": {"notes": ["The gap with spin–orbit coupling is HSE06's, less the 0.25 eV that the coupling takes from the gap in r²SCAN+U+rVV10 on this structure.", "The remaining notes are on the crystal's structure and ground state.", "The spins lie 7.4 Å or more apart and hardly couple, so they would be paramagnetic at all but the lowest temperatures.", "The ground state's band edges weren't searched for again with spin–orbit coupling, so its gap with that may be too wide."]}, "run_times": {"this_property": ["HSE06 single point with band energies (18 atoms, 12 k-points, bands at 9 k-points, spin-polarised): 3.7 min on 32 vCPUs (Intel Xeon)."]}}